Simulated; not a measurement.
{"formula": "La2NiScO6", "space_group": "P2_1/c", "property": "surface energy and band edges", "of": {"face": "(1 0 -1)", "termination": "O, with O at 0.14 Å and O at 0.84 Å beneath it as cut"}, "method": {"name": "r²SCAN+U (U = 2.4 eV on Ni) on a slab, with HSE06 for the band edges that are marked so", "program": "dft", "known_error": "Magnets with a gap are untested, and on ten faces of other crystals ionisation energies were on average 0.8 eV too low in r²SCAN and 0.4 eV off in HSE06, and up to 1.7 and 1.1 too low. No slab in those tests had a U."}, "notes": ["The slab was started in the crystal's magnetic order, and no other was tried at the face.", "The moments are sizes, for each element's outermost atoms, however deep those lie. Each is within a sphere whose radius is about 0.4 of its atom's shortest bond, so a change in that bond at the face changes the value by that alone.", "The cut parts a slightly buckled plane of atoms, and a face that ends in the whole plane can have very different values.", "The cut breaks 13.4 La–O (2.36 to 2.66 Å), 4.5 Ni–O (1.90 Å) and 4.5 Sc–O (2.08 Å) bonds per nm², for the two new faces together.", "In the slab's middle, the orbitals that have a U started from the crystal's own filling. Near its faces they went on from a thinner slab's, which had started from that too. The free atoms were slightly shaken. The outer ions' other fillings weren't searched, and one may lie lower.", "The slab is bare and stoichiometric. A learned potential (PET-OMat) chose its cut and starting positions, from which r²SCAN+U relaxed it, with its middle held. A reconstruction may have been missed.", "The remaining notes are on the crystal's structure and ground state.", "In our tests on oxides, the gap in r²SCAN with a U missed measured ones by 0.5 eV on average, and was about as often too wide as too narrow.", "r²SCAN+U can choose the wrong magnetic order, or give one to a crystal that really has none."], "caution": "Some of these results are doubtful; see the notes after them.", "values": {"surface_energy_J_per_m2": 1.3, "ionisation_energy_eV": 5.6, "electron_affinity_eV": 4.7, "ionisation_energy_hse06_eV": 6.37, "electron_affinity_hse06_eV": 3.97, "gap_at_face_eV": 0.9, "tensile_surface_stress_averaged_over_directions_N_per_m": 2.8, "outer_atoms_move_out_from_slab_middle_A": {"O": -0.36}, "moment_within_spheres_of_topmost_atoms_μB": {"Ni": 0.98}, "their_moment_within_spheres_in_the_crystal_μB": {"Ni": 0.98}}, "structure": {"cell": {"a": 5.514, "b": 5.485, "c": 9.755, "beta": 123.05}, "sites": [["La", "4e", 0.2382, 0.0279, 0.7465], ["Ni", "2a", 0, 0, 0], ["Sc", "2d", 0.5, 0, 0.5], ["O", "4e", 0.1654, 0.2297, 0.4575], ["O", "4e", 0.2211, 0.7109, 0.4549], ["O", "4e", 0.3354, 0.0136, 0.2533]], "relaxed_in": "r²SCAN+U (U = 2.4 eV on Ni)", "starting_structure": "a calculated one from the Alexandria database", "slab": {"atoms": 120, "thickness_A": 16.5, "surface_cell": {"a": 5.48, "b": 16.36, "gamma": 90.0}}}, "ground_state": {"method": "r²SCAN+U", "program": "dft", "energy_above_hull_meV_per_atom": 39, "magnetic_order": "antiferromagnetic"}, "notes_on_the_results": {"notes": ["Those differ slightly, which adds to the error of any difference between the runs, and can by itself fail a check.", "In HSE06 the crystal and the slab may have their open shells in different states, so its band edges are less sure."]}, "run_times": {"this_property": ["The learned potential PET-OMat, first guess at the structure, which DFT may not use (40 atoms): 11 s on 4 vCPUs (AMD EPYC).", "The learned potential PET-OMat, screening and relaxations of candidate slabs, 5 runs: from 96 s (at most 96 atoms, 1 face) to 9.9 min (at most 200 atoms, 11 faces) on 16 vCPUs (AMD EPYC), summing to 20 min.", "r²SCAN+U relaxation in a fixed cell, 8 runs (spin-polarised): from 3.4 min (80 atoms, 8 k-points, cell with vacuum, 7 steps) to 23 min (160 atoms, 3 k-points, cell with vacuum, 8 steps) on 16 vCPUs, summing to 80 min.", "r²SCAN+U relaxation in a fixed cell (240 atoms, 3 k-points, spin-polarised, cell with vacuum, 6 steps): 11 min on 32 vCPUs (Intel Xeon).", "r²SCAN+U single point, 12 runs (spin-polarised): from 65 s (80 atoms, 3 k-points, cell with vacuum) to 12 min (160 atoms, 8 k-points, cell with vacuum) on 16 vCPUs, summing to 49 min.", "r²SCAN+U single point, 2 runs (spin-polarised, cell with vacuum): 23 min (80 atoms, 100 k-points) and 33 min (240 atoms, 8 k-points) on 32 vCPUs (Intel Xeon).", "r²SCAN+U single point with band energies (240 atoms, 8 k-points, bands at 11 k-points, spin-polarised, cell with vacuum): 28 min on 32 vCPUs (Intel Xeon).", "r²SCAN+U single point with band energies, 4 runs (spin-polarised): from 36 s (40 atoms, 18 k-points, bands at 1 k-point) to 16 min (120 atoms, 12 k-points, bands at 22 k-points, cell with vacuum) on 16 vCPUs (Intel Xeon), summing to 33 min.", "r²SCAN+U single point (80 atoms, 36 k-points, spin-polarised, cell with vacuum): 2.3 h on 32 vCPUs (Intel Xeon).", "HSE06 single point with band energies (40 atoms, 18 k-points, bands at 5 k-points, spin-polarised): 1.9 min on 32 vCPUs (Intel Xeon).", "HSE06 single point, 2 runs (80 atoms, 3 k-points, spin-polarised, cell with vacuum): 2.5 to 3.2 h each on 32 vCPUs (Intel Xeon).", "Together these used 355 vCPU-hours.", "These runs were for 4 cuts of its faces together."]}}